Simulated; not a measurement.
{"material": "La₄Rh₃ on 3C-SiC(110)", "family": "contacts to silicon carbide", "design": {"semiconductor": "3C-SiC", "face": "(110)", "contact": "La4Rh3"}, "name": "La₄Rh₃ on 3C-SiC(110)", "semiconductor": "3C-SiC", "semiconductor_face": "(110)", "contact": "La4Rh3", "contact_structure": "relaxed from COD 1541074", "contact_space_group": "I-43d", "spin": "none, so any magnetic order is left out", "terminating_element": null, "segregated_element": null, "method": "Periodic cells of alternating semiconductor and contact, each with two interfaces and its own orientation of the contact, which takes the strain. The learned potential PET-MAD chose each cell's endings and arrangement. Our DFT code then relaxed all but the semiconductor's middle in r²SCAN (PAW, 480 eV). A barrier joins r²SCAN's Fermi level to the bulk's HSE06 band edges through the electrostatic potential in that middle, with spin–orbit coupling in the valence edge. It and the interface energy are means of the cell's two interfaces. The interface energy is against the bulk semiconductor and the strained contact, whose strain energy is the learned potential's, at the chemical potentials given, which are in the middle of any range that is left free, and against the pure element for any added atoms. That with no reservoir has each cell at the potentials that favour it least, of those that the two crystals allow. A relaxation has settled once its forces are under 0.12 eV/Å and the next step promises under 0.03 eV, or once they are under 0.35 eV/Å and two steps have gained under 0.03 eV.", "check_against_measurements": {"summary": "This method failed its comparison with measurements on such contacts. Against 8 published barriers of cleanly laid or reacted contacts on bare 6H-SiC, it was 0.39 eV off (root mean square), and 0.18 eV too high on average. Seven more, on oxygen-covered 3C-SiC, were 0.71 eV too low. Over all 15, the difference between two contacts was 0.51 eV off, which is worse than the 0.41 eV of predicting none, and had the right sign in only 12 of 23 pairs that differ by 0.2 eV or more. Most compounds, and interface energies, are unchecked. The calculated gaps are 0.11 to 0.14 eV under the measured ones in Hara's thesis (Kyoto University). So these values are this method's, and aren't known to be a real contact's.", "properties": {}}, "notes": ["every interface is clean and at 0 K; the search lets the outer 3 to 4 Å of each crystal mix, which for a reactive metal can take up most or all of the contact, as that may be only 11 Å thick", "the search is short and can miss the lowest arrangement, and the barriers have no image lowering or band bending", "the k-mesh is shifted to leave out the zone's centre, so states at a band's very edge aren't sampled; a negative barrier means that the Fermi level lies in the band, and its size is rough", "VASP supplied the band edges' small steps from the k-mesh to the true extrema, and the spin–orbit shift"], "electron_barrier_eV": 0.55, "hole_barrier_eV": 1.67, "hse06_band_gap_eV": 2.22, "interface_energy_J_per_m2": 1.89, "interface_energy_with_no_reservoir_J_per_m2": 2.26, "values_are": "means over the cells", "cells_without_a_result": 0, "barrier_standard_error_eV": 0.19, "barrier_standard_error_is": "from the 0.27 eV by which such a contact's cells usually scatter", "chemical_potentials_against_the_elements_eV": {"Si": -0.36, "C": -0.36, "La": -0.65, "Rh": -0.87}, "cells": [{"contact_face": "(110)", "contact_strains_percent": [-3.2, -3.2], "area_angstrom2": 53.6, "formula": "C54La23Rh16Si58", "electron_barrier_eV": 0.49, "hole_barrier_eV": 1.74, "interface_energy_J_per_m2": 1.77, "rough_electron_barriers_at_the_semiconductors_upper_and_lower_faces_from_the_field_in_its_middle_eV": [0.73, 0.25], "k_mesh": [4, 4, 1], "largest_force_eV_per_angstrom": 0.077, "relaxation_settled": true, "thickest_mixed_layer_angstrom": 0.2, "contact_atoms": 39, "contact_atoms_over_3.6_angstrom_from_the_semiconductors": 27, "structure_from_the_learned_potential": {"lattice_angstrom": [[6.157, 4.354, 0.0], [-6.157, 4.354, 0.0], [-0.349, 0.269, 40.638]], "species": ["La", "La", "La", "Rh", "La", "La", "Rh", "Rh", "Si", "La", "Si", "C", "C", "C", "Si", "Si", "Si", "Si", "Si", "C", "C", "C", "Si", "C", "Si", "C", "C", "C", "Si", "Si", "Si", "C", "Si", "Si", "C", "Si", "C", "Si", "C", "Si", "C", "Si", "C", "Si", "C", "Si", "C", "Si", "C", "Si", "C", "Si", "C", "Si", "C", "Si", "C", "Si", "C", "Si", "C", "Si", "C", "Si", "C", "Si", "C", "Si", "C", "Si", "C", "Si", "C", "Si", "C", "Si", "C", "Si", "C", "Si", "C", "Si", "C", "Si", "C", "Si", "C", "Si", "C", "Si", "C", "Si", "C", "Si", "C", "Si", "C", "Si", "C", "Si", "C", "Si", "Si", "C", "C", "C", "Si", "Si", "C", "C", "C", "Si", "Si", "Si", "C", "Si", "C", "Si", "C", "Si", "Rh", "Si", "La", "La", "La", "La", "Rh", "Rh", "Rh", "La", "La", "La", "La", "Rh", "Rh", "Rh", "La", "La", "La", "La", "Rh", "Rh", "Rh", "La", "La", "La", "La", "Rh", "Rh", "Rh", "La"], "cartesian_positions_angstrom": [[2.158, 1.253, -15.929], [-0.504, 4.185, -14.754], [3.23, 4.81, -14.518], [-3.029, 3.253, -14.637], [2.247, 1.53, -12.467], [-1.04, 2.93, -11.842], [4.996, 4.014, -11.902], [1.425, 4.342, -11.809], [-0.936, 6.067, -11.824], [2.001, 6.768, -11.401], [3.253, 4.117, -10.235], [-1.623, 1.141, -10.058], [-4.569, 5.426, -10.015], [-1.383, 5.434, -10.013], [-0.005, 0.132, -9.964], [-2.971, 4.479, -9.89], [0.344, 4.67, -9.728], [-1.538, 2.176, -8.512], [1.564, 2.158, -8.502], [3.084, 3.254, -8.539], [-0.021, 7.68, -8.464], [-3.113, 3.21, -8.499], [-1.518, 6.558, -8.49], [0.042, 3.264, -8.483], [1.432, 6.501, -8.388], [-1.54, 1.113, -6.95], [1.546, 1.101, -6.933], [-1.544, 5.434, -6.961], [3.094, 4.357, -6.965], [-3.095, 4.347, -6.93], [-0.001, 0.034, -6.908], [1.535, 5.427, -6.891], [-0.008, 4.334, -6.907], [1.539, 6.533, -5.371], [-0.004, 3.253, -5.386], [-1.54, 6.528, -5.397], [-3.082, 3.267, -5.394], [-1.546, 2.175, -5.385], [3.082, 3.269, -5.417], [1.546, 2.179, -5.386], [0.001, 7.625, -5.394], [-3.079, 4.354, -3.848], [1.539, 5.442, -3.848], [0.0, 0.0, -3.848], [-1.539, 5.442, -3.848], [0.0, 4.354, -3.848], [-1.539, 1.088, -3.848], [3.079, 4.354, -3.848], [1.539, 1.088, -3.848], [-1.539, 6.531, -2.309], [-3.079, 3.265, -2.309], [1.539, 2.177, -2.309], [0.0, 7.619, -2.309], [1.539, 6.531, -2.309], [0.0, 3.265, -2.309], [-1.539, 2.177, -2.309], [3.079, 3.265, -2.309], [-6.157, 4.354, -0.77], [-1.539, 5.442, -0.77], [3.079, 4.354, -0.77], [1.539, 1.088, -0.77], [-3.079, 4.354, -0.77], [1.539, 5.442, -0.77], [0.0, 4.354, -0.77], [-1.539, 1.088, -0.77], [1.539, 2.177, 0.77], [0.0, 7.619, 0.77], [-1.539, 2.177, 0.77], [3.079, 3.265, 0.77], [-1.539, 6.531, 0.77], [-3.079, 3.265, 0.77], [1.539, 6.531, 0.77], [0.0, 3.265, 0.77], [3.079, 4.354, 2.309], [1.539, 1.088, 2.309], [0.0, 4.354, 2.309], [-1.539, 1.088, 2.309], [-6.157, 4.354, 2.309], [-1.539, 5.442, 2.309], [-3.079, 4.354, 2.309], [1.539, 5.442, 2.309], [-1.539, 2.177, 3.848], [3.079, 3.265, 3.848], [1.539, 6.531, 3.848], [0.0, 3.265, 3.848], [1.539, 2.177, 3.848], [0.0, 7.619, 3.848], [-1.539, 6.531, 3.848], [-3.079, 3.265, 3.848], [0.006, 4.355, 5.404], [-1.535, 1.098, 5.398], [-3.081, 4.344, 5.391], [1.539, 5.448, 5.395], [3.082, 4.355, 5.382], [-4.62, 5.436, 5.386], [-0.004, -0.001, 5.401], [-1.539, 5.427, 5.372], [-1.533, 6.515, 6.902], [3.082, 3.258, 6.9], [1.539, 2.171, 6.916], [-3.083, 3.249, 6.931], [1.529, 6.531, 6.946], [-1.526, 2.184, 6.955], [-0.008, 7.623, 6.957], [0.012, 3.265, 6.965], [-1.53, 5.392, 8.407], [3.096, 4.367, 8.431], [-3.087, 4.346, 8.443], [1.513, 1.058, 8.474], [-1.529, 1.092, 8.502], [1.582, 5.467, 8.501], [0.046, 4.348, 8.552], [-0.023, 8.657, 8.555], [1.563, 2.39, 9.773], [3.14, 3.262, 9.857], [-1.579, 6.518, 9.892], [-3.106, 3.338, 10.035], [1.555, 6.522, 10.095], [-0.031, 7.516, 10.094], [-1.734, 2.023, 10.149], [-0.092, 3.383, 10.988], [-2.28, 4.616, 11.256], [0.59, 0.51, 12.024], [2.83, 3.674, 12.269], [-0.143, 5.918, 12.732], [-2.417, 2.516, 13.385], [-3.197, 5.214, 13.44], [5.035, 4.276, 14.203], [1.584, 5.335, 14.829], [0.708, 2.697, 15.232], [-1.732, 5.76, 15.923], [-4.93, 3.679, 15.843], [3.64, 4.762, 16.637], [-1.78, 3.07, 16.599], [2.206, 2.164, 17.565], [-0.283, 7.417, 18.293], [0.592, 4.826, 18.681], [-3.224, 3.627, 18.951], [-0.169, 1.387, 19.1], [3.6, 2.792, 19.88], [3.056, 5.649, 20.374], [-0.919, 3.464, 20.806], [1.154, 1.389, 21.698], [0.649, 7.371, 21.749], [-1.669, 1.319, 23.033], [1.552, 4.013, 22.366], [-2.247, 4.786, 22.597], [4.413, 2.819, 23.618], [1.29, 6.228, 24.125], [-0.566, 1.686, 26.259], [-0.182, -1.037, 26.088]]}, "structure_relaxed_in_r2scan": {"lattice_angstrom": [[6.157, 4.354, 0.0], [-6.157, 4.354, 0.0], [-0.216, 0.22, 40.968]], "species": ["La", "La", "La", "Rh", "La", "La", "Rh", "Rh", "Si", "La", "Si", "C", "C", "C", "Si", "Si", "Si", "Si", "Si", "C", "C", "C", "Si", "C", "Si", "C", "C", "C", "Si", "Si", "Si", "C", "Si", "Si", "C", "Si", "C", "Si", "C", "Si", "C", "Si", "C", "Si", "C", "Si", "C", "Si", "C", "Si", "C", "Si", "C", "Si", "C", "Si", "C", "Si", "C", "Si", "C", "Si", "C", "Si", "C", "Si", "C", "Si", "C", "Si", "C", "Si", "C", "Si", "C", "Si", "C", "Si", "C", "Si", "C", "Si", "C", "Si", "C", "Si", "C", "Si", "C", "Si", "C", "Si", "C", "Si", "C", "Si", "C", "Si", "C", "Si", "C", "Si", "Si", "C", "C", "C", "Si", "Si", "C", "C", "C", "Si", "Si", "Si", "C", "Si", "C", "Si", "C", "Si", "Rh", "Si", "La", "La", "La", "La", "Rh", "Rh", "Rh", "La", "La", "La", "La", "Rh", "Rh", "Rh", "La", "La", "La", "La", "Rh", "Rh", "Rh", "La", "La", "La", "La", "Rh", "Rh", "Rh", "La"], "cartesian_positions_angstrom": [[1.97, 1.165, -15.99], [-0.723, 4.204, -14.84], [3.097, 4.702, -14.766], [-3.25, 3.176, -14.982], [1.883, 1.467, -12.43], [-1.204, 3.053, -11.935], [4.857, 4.048, -11.92], [1.58, 4.189, -11.821], [-1.252, 6.132, -11.809], [1.935, 6.634, -11.612], [3.265, 4.103, -10.189], [-1.667, 1.193, -10.073], [-4.616, 5.403, -10.0], [-1.396, 5.38, -10.012], [-0.066, 0.117, -9.991], [-3.029, 4.413, -9.94], [0.337, 4.598, -9.788], [-1.553, 2.194, -8.514], [1.547, 2.145, -8.501], [3.091, 3.228, -8.522], [-0.045, 7.659, -8.474], [-3.118, 3.226, -8.467], [-1.518, 6.511, -8.488], [0.043, 3.267, -8.461], [1.438, 6.506, -8.424], [-1.542, 1.111, -6.949], [1.539, 1.091, -6.927], [-1.544, 5.418, -6.942], [3.09, 4.353, -6.968], [-3.103, 4.341, -6.923], [-0.01, 0.022, -6.928], [1.535, 5.424, -6.899], [-0.0, 4.33, -6.904], [1.537, 6.529, -5.378], [-0.005, 3.255, -5.375], [-1.544, 6.525, -5.398], [-3.085, 3.263, -5.383], [-1.547, 2.176, -5.389], [3.081, 3.27, -5.409], [1.542, 2.176, -5.39], [-0.004, 7.619, -5.397], [-3.079, 4.354, -3.848], [1.539, 5.442, -3.848], [0.0, 0.0, -3.848], [-1.539, 5.442, -3.848], [0.0, 4.354, -3.848], [-1.539, 1.088, -3.848], [3.079, 4.354, -3.848], [1.539, 1.088, -3.848], [-1.539, 6.531, -2.309], [-3.079, 3.265, -2.309], [1.539, 2.177, -2.309], [0.0, 7.619, -2.309], [1.539, 6.531, -2.309], [0.0, 3.265, -2.309], [-1.539, 2.177, -2.309], [3.079, 3.265, -2.309], [-6.157, 4.354, -0.77], [-1.539, 5.442, -0.77], [3.079, 4.354, -0.77], [1.539, 1.088, -0.77], [-3.079, 4.354, -0.77], [1.539, 5.442, -0.77], [0.0, 4.354, -0.77], [-1.539, 1.088, -0.77], [1.539, 2.177, 0.77], [0.0, 7.619, 0.77], [-1.539, 2.177, 0.77], [3.079, 3.265, 0.77], [-1.539, 6.531, 0.77], [-3.079, 3.265, 0.77], [1.539, 6.531, 0.77], [0.0, 3.265, 0.77], [3.079, 4.354, 2.309], [1.539, 1.088, 2.309], [0.0, 4.354, 2.309], [-1.539, 1.088, 2.309], [-6.157, 4.354, 2.309], [-1.539, 5.442, 2.309], [-3.079, 4.354, 2.309], [1.539, 5.442, 2.309], [-1.539, 2.177, 3.848], [3.079, 3.265, 3.848], [1.539, 6.531, 3.848], [0.0, 3.265, 3.848], [1.539, 2.177, 3.848], [0.0, 7.619, 3.848], [-1.539, 6.531, 3.848], [-3.079, 3.265, 3.848], [0.002, 4.354, 5.403], [-1.538, 1.096, 5.398], [-3.075, 4.35, 5.385], [1.534, 5.449, 5.397], [3.075, 4.359, 5.383], [-4.617, 5.437, 5.385], [-0.004, -0.0, 5.404], [-1.537, 5.439, 5.371], [-1.537, 6.528, 6.899], [3.077, 3.269, 6.903], [1.535, 2.175, 6.914], [-3.084, 3.259, 6.922], [1.53, 6.535, 6.951], [-1.528, 2.184, 6.955], [-0.009, 7.625, 6.956], [0.012, 3.27, 6.958], [-1.534, 5.404, 8.389], [3.09, 4.379, 8.446], [-3.08, 4.353, 8.439], [1.514, 1.061, 8.477], [-1.534, 1.102, 8.5], [1.565, 5.467, 8.502], [0.027, 4.343, 8.555], [-0.029, 8.659, 8.56], [1.559, 2.384, 9.787], [3.121, 3.27, 9.876], [-1.589, 6.518, 9.879], [-3.096, 3.35, 10.018], [1.562, 6.518, 10.124], [-0.044, 7.512, 10.106], [-1.726, 2.022, 10.156], [-0.064, 3.392, 10.999], [-2.228, 4.592, 11.227], [0.557, 0.517, 12.026], [2.838, 3.65, 12.297], [-0.161, 5.936, 12.705], [-2.492, 2.481, 13.306], [-3.171, 5.206, 13.414], [5.172, 4.15, 14.24], [1.436, 5.34, 14.94], [0.664, 2.723, 15.254], [-1.725, 5.736, 16.007], [-4.832, 3.652, 15.905], [3.684, 4.779, 16.544], [-1.709, 3.101, 16.684], [2.167, 2.148, 17.598], [-0.092, 7.453, 18.367], [0.681, 4.881, 18.784], [-3.143, 3.612, 19.13], [-0.113, 1.375, 19.182], [3.657, 2.802, 19.818], [3.137, 5.526, 20.394], [-0.822, 3.511, 20.935], [1.205, 1.263, 21.843], [0.744, 7.342, 21.996], [-1.637, 1.312, 23.076], [1.578, 3.913, 22.547], [-2.105, 4.943, 22.717], [4.302, 2.845, 24.048], [1.042, 6.05, 24.347], [-0.742, 1.587, 26.404], [-0.183, -1.095, 26.476]]}}, {"contact_face": "(110)", "contact_strains_percent": [-3.2, -3.2], "area_angstrom2": 53.6, "formula": "C50La18Rh12Si53", "electron_barrier_eV": 0.61, "hole_barrier_eV": 1.61, "interface_energy_J_per_m2": 2.02, "rough_electron_barriers_at_the_semiconductors_upper_and_lower_faces_from_the_field_in_its_middle_eV": [0.72, 0.5], "k_mesh": [4, 4, 1], "largest_force_eV_per_angstrom": 0.068, "relaxation_settled": true, "thickest_mixed_layer_angstrom": 1.5, "contact_atoms": 30, "contact_atoms_over_3.6_angstrom_from_the_semiconductors": 17, "structure_from_the_learned_potential": {"lattice_angstrom": [[6.157, 4.354, 0.0], [-6.157, 4.354, 0.0], [-0.663, 0.918, 34.948]], "species": ["La", "Rh", "La", "La", "La", "La", "Rh", "Rh", "La", "Si", "C", "C", "Si", "C", "Si", "Si", "Si", "C", "C", "C", "Si", "C", "Si", "Si", "Si", "C", "Si", "C", "Si", "C", "Si", "C", "Si", "C", "Si", "C", "Si", "C", "Si", "C", "Si", "C", "Si", "C", "Si", "C", "Si", "C", "Si", "C", "Si", "C", "Si", "C", "Si", "C", "Si", "C", "Si", "C", "Si", "C", "Si", "C", "Si", "C", "Si", "C", "Si", "C", "Si", "C", "Si", "C", "Si", "C", "Si", "C", "Si", "C", "Si", "C", "Si", "C", "Si", "C", "Si", "C", "Si", "Si", "C", "C", "Si", "C", "Si", "C", "Si", "C", "Si", "C", "C", "Si", "C", "Si", "Si", "Si", "C", "Si", "C", "C", "Si", "La", "Rh", "Rh", "La", "Si", "La", "La", "La", "Rh", "La", "Rh", "Rh", "Rh", "La", "La", "La", "La", "La", "Rh", "Rh", "Rh", "La"], "cartesian_positions_angstrom": [[3.322, 3.304, -15.897], [1.978, 5.342, -12.276], [-1.082, 5.513, -12.909], [1.995, 2.647, -12.682], [-4.583, 3.714, -11.193], [4.22, 4.534, -10.182], [0.051, 1.987, -10.299], [-2.455, 4.88, -9.936], [0.535, 4.485, -9.792], [1.919, 1.786, -8.766], [-0.022, 7.536, -8.59], [3.035, 3.26, -8.424], [-1.589, 6.482, -8.433], [-2.953, 3.334, -8.475], [1.632, 6.711, -8.398], [-1.257, 2.53, -8.282], [-6.137, 4.29, -7.016], [-4.619, 5.413, -7.003], [1.495, 5.429, -6.996], [-1.518, 1.074, -7.022], [3.03, 4.354, -6.947], [-1.542, 5.484, -6.828], [-3.072, 4.37, -6.899], [-0.086, 4.299, -6.847], [1.536, 6.536, -5.394], [-0.003, 3.224, -5.35], [-1.549, 6.576, -5.337], [-3.086, 3.241, -5.394], [-1.554, 2.151, -5.421], [3.07, 3.29, -5.394], [1.557, 2.166, -5.448], [0.007, 7.626, -5.392], [-3.079, 4.354, -3.848], [1.539, 5.442, -3.848], [0.0, 0.0, -3.848], [-1.539, 5.442, -3.848], [0.0, 4.354, -3.848], [-1.539, 1.088, -3.848], [3.079, 4.354, -3.848], [1.539, 1.088, -3.848], [-1.539, 6.531, -2.309], [-3.079, 3.265, -2.309], [1.539, 2.177, -2.309], [0.0, 7.619, -2.309], [1.539, 6.531, -2.309], [0.0, 3.265, -2.309], [-1.539, 2.177, -2.309], [3.079, 3.265, -2.309], [-6.157, 4.354, -0.77], [-1.539, 5.442, -0.77], [3.079, 4.354, -0.77], [1.539, 1.088, -0.77], [-3.079, 4.354, -0.77], [1.539, 5.442, -0.77], [0.0, 4.354, -0.77], [-1.539, 1.088, -0.77], [1.539, 2.177, 0.77], [0.0, 7.619, 0.77], [-1.539, 2.177, 0.77], [3.079, 3.265, 0.77], [-1.539, 6.531, 0.77], [-3.079, 3.265, 0.77], [1.539, 6.531, 0.77], [0.0, 3.265, 0.77], [3.079, 4.354, 2.309], [1.539, 1.088, 2.309], [0.0, 4.354, 2.309], [-1.539, 1.088, 2.309], [-6.157, 4.354, 2.309], [-1.539, 5.442, 2.309], [-3.079, 4.354, 2.309], [1.539, 5.442, 2.309], [-1.539, 2.177, 3.848], [3.079, 3.265, 3.848], [1.539, 6.531, 3.848], [0.0, 3.265, 3.848], [1.539, 2.177, 3.848], [0.0, 7.619, 3.848], [-1.539, 6.531, 3.848], [-3.079, 3.265, 3.848], [0.036, 4.329, 5.407], [-1.51, 1.093, 5.409], [-3.062, 4.361, 5.404], [1.545, 5.456, 5.401], [3.093, 4.371, 5.379], [-4.626, 5.416, 5.381], [-0.006, -0.021, 5.399], [-1.497, 5.426, 5.411], [1.558, 2.145, 6.912], [1.557, 6.588, 6.918], [3.08, 3.246, 6.892], [0.024, 3.222, 6.947], [-1.563, 2.194, 6.945], [0.001, 7.636, 6.953], [-1.524, 6.535, 6.974], [-3.074, 3.318, 6.976], [2.99, 4.318, 8.389], [1.549, 5.489, 8.415], [0.043, 4.357, 8.431], [1.532, 1.086, 8.464], [-1.488, 5.424, 8.506], [-0.021, -0.005, 8.53], [4.584, 5.423, 8.541], [-3.056, 4.384, 8.559], [1.731, 2.38, 9.833], [-1.452, 2.35, 9.935], [0.12, 3.328, 9.996], [1.476, 6.54, 10.042], [-0.065, 7.653, 10.044], [-3.083, 3.312, 10.164], [-1.086, 6.092, 10.278], [3.647, 4.333, 11.275], [-3.107, 5.644, 11.466], [0.619, 4.803, 11.55], [-5.365, 4.044, 12.405], [1.621, 2.744, 12.696], [-1.49, 3.198, 12.698], [-1.93, 6.351, 14.335], [1.758, 5.204, 14.408], [4.957, 4.843, 14.401], [1.005, 2.041, 15.531], [-3.803, 3.68, 14.812], [0.309, 4.7, 17.04], [3.374, 3.452, 16.572], [-2.298, 2.382, 16.429], [0.341, 7.618, 16.847], [-0.161, 10.725, 18.948], [-2.12, 5.373, 18.265], [1.13, 7.389, 20.093], [-0.236, 4.634, 20.291], [2.12, 10.155, 20.533], [-0.893, 9.014, 21.004], [4.052, 7.029, 21.815]]}, "structure_relaxed_in_r2scan": {"lattice_angstrom": [[6.157, 4.354, 0.0], [-6.157, 4.354, 0.0], [-0.666, 1.736, 35.372]], "species": ["La", "Rh", "La", "La", "La", "La", "Rh", "Rh", "La", "Si", "C", "C", "Si", "C", "Si", "Si", "Si", "C", "C", "C", "Si", "C", "Si", "Si", "Si", "C", "Si", "C", "Si", "C", "Si", "C", "Si", "C", "Si", "C", "Si", "C", "Si", "C", "Si", "C", "Si", "C", "Si", "C", "Si", "C", "Si", "C", "Si", "C", "Si", "C", "Si", "C", "Si", "C", "Si", "C", "Si", "C", "Si", "C", "Si", "C", "Si", "C", "Si", "C", "Si", "C", "Si", "C", "Si", "C", "Si", "C", "Si", "C", "Si", "C", "Si", "C", "Si", "C", "Si", "C", "Si", "Si", "C", "C", "Si", "C", "Si", "C", "Si", "C", "Si", "C", "C", "Si", "C", "Si", "Si", "Si", "C", "Si", "C", "C", "Si", "La", "Rh", "Rh", "La", "Si", "La", "La", "La", "Rh", "La", "Rh", "Rh", "Rh", "La", "La", "La", "La", "La", "Rh", "Rh", "Rh", "La"], "cartesian_positions_angstrom": [[3.924, 3.093, -16.107], [2.173, 5.486, -12.222], [-1.008, 5.214, -12.957], [2.205, 2.94, -12.96], [-4.457, 3.93, -11.266], [4.44, 4.487, -10.232], [-0.031, 2.199, -10.35], [-2.445, 4.702, -9.878], [0.676, 4.553, -9.816], [1.906, 1.78, -8.796], [-0.016, 7.528, -8.583], [3.021, 3.286, -8.507], [-1.629, 6.456, -8.47], [-2.949, 3.306, -8.362], [1.642, 6.738, -8.322], [-1.251, 2.543, -8.284], [-6.145, 4.324, -7.016], [-4.615, 5.42, -7.003], [1.515, 5.412, -6.97], [-1.498, 1.099, -6.991], [3.074, 4.349, -6.988], [-1.569, 5.484, -6.845], [-3.073, 4.375, -6.862], [-0.101, 4.342, -6.853], [1.523, 6.528, -5.385], [-0.0, 3.245, -5.356], [-1.542, 6.574, -5.359], [-3.08, 3.24, -5.367], [-1.537, 2.152, -5.388], [3.074, 3.292, -5.402], [1.544, 2.169, -5.437], [0.004, 7.634, -5.408], [-3.079, 4.354, -3.848], [1.539, 5.442, -3.848], [0.0, 0.0, -3.848], [-1.539, 5.442, -3.848], [0.0, 4.354, -3.848], [-1.539, 1.088, -3.848], [3.079, 4.354, -3.848], [1.539, 1.088, -3.848], [-1.539, 6.531, -2.309], [-3.079, 3.265, -2.309], [1.539, 2.177, -2.309], [0.0, 7.619, -2.309], [1.539, 6.531, -2.309], [0.0, 3.265, -2.309], [-1.539, 2.177, -2.309], [3.079, 3.265, -2.309], [-6.157, 4.354, -0.77], [-1.539, 5.442, -0.77], [3.079, 4.354, -0.77], [1.539, 1.088, -0.77], [-3.079, 4.354, -0.77], [1.539, 5.442, -0.77], [0.0, 4.354, -0.77], [-1.539, 1.088, -0.77], [1.539, 2.177, 0.77], [0.0, 7.619, 0.77], [-1.539, 2.177, 0.77], [3.079, 3.265, 0.77], [-1.539, 6.531, 0.77], [-3.079, 3.265, 0.77], [1.539, 6.531, 0.77], [0.0, 3.265, 0.77], [3.079, 4.354, 2.309], [1.539, 1.088, 2.309], [0.0, 4.354, 2.309], [-1.539, 1.088, 2.309], [-6.157, 4.354, 2.309], [-1.539, 5.442, 2.309], [-3.079, 4.354, 2.309], [1.539, 5.442, 2.309], [-1.539, 2.177, 3.848], [3.079, 3.265, 3.848], [1.539, 6.531, 3.848], [0.0, 3.265, 3.848], [1.539, 2.177, 3.848], [0.0, 7.619, 3.848], [-1.539, 6.531, 3.848], [-3.079, 3.265, 3.848], [0.002, 4.347, 5.386], [-1.541, 1.085, 5.395], [-3.066, 4.351, 5.401], [1.541, 5.442, 5.386], [3.081, 4.352, 5.377], [-4.614, 5.424, 5.372], [-0.003, -0.006, 5.392], [-1.53, 5.443, 5.4], [1.547, 2.141, 6.902], [1.549, 6.562, 6.912], [3.084, 3.233, 6.888], [0.012, 3.232, 6.91], [-1.552, 2.169, 6.941], [0.002, 7.635, 6.94], [-1.518, 6.516, 6.966], [-3.065, 3.273, 6.955], [2.995, 4.315, 8.39], [1.543, 5.478, 8.419], [0.043, 4.345, 8.428], [1.572, 1.075, 8.458], [-1.5, 5.398, 8.495], [0.006, -0.01, 8.519], [4.592, 5.404, 8.525], [-3.055, 4.329, 8.559], [1.728, 2.342, 9.849], [-1.42, 2.293, 9.958], [0.136, 3.302, 9.954], [1.48, 6.518, 10.034], [-0.045, 7.644, 10.027], [-3.071, 3.27, 10.159], [-1.079, 6.094, 10.236], [3.55, 4.326, 11.31], [-3.058, 5.679, 11.496], [0.554, 4.777, 11.565], [-5.406, 4.074, 12.339], [1.569, 2.72, 12.782], [-1.521, 3.206, 12.676], [-1.96, 6.362, 14.344], [1.806, 5.113, 14.542], [4.791, 4.527, 15.016], [0.876, 1.728, 15.652], [-4.071, 3.688, 14.874], [0.064, 4.548, 16.844], [3.009, 3.607, 17.084], [-2.223, 2.742, 16.448], [0.152, 7.244, 17.134], [0.292, 11.518, 19.257], [-2.481, 5.596, 18.623], [0.97, 8.031, 20.44], [-0.031, 5.43, 20.024], [2.011, 10.659, 21.165], [-1.063, 9.707, 21.658], [4.185, 7.81, 22.034]]}}], "notes_on_the_results": {"notes": ["the search could add or remove atoms at the chemical potentials given, as if from a reservoir, and the interface energy includes what that gained; had the two crystals been their only source, with pure elements left over, the same cells would give 2.26 J/m², or less if those elements reacted in turn"]}, "run_times": ["structure search with the learned potential PET-MAD, 2 runs (133 to 151 atoms): 735 to 921 s each on 16 vCPUs (AMD EPYC).", "r²SCAN relaxation in our DFT code, 2 runs (133 to 151 atoms): 156 to 167 s each on 16 vCPUs (AMD EPYC).", "r²SCAN single point in our DFT code (151 atoms): 563 s on 16 vCPUs (AMD EPYC).", "r²SCAN single point in our DFT code (133 atoms): 71 s on 16 vCPUs (AMD EPYC)."]}